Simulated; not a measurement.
{"formula": "YbBeF4", "space_group": "P2_1/c", "property": "refractive index and optical absorption", "method": {"name": "r²SCAN with spin–orbit coupling, by independent particles, with the shift that would give HSE06's gap without the coupling, and without excitons, local fields or phonons", "program": "dft"}, "notes": ["Optical spectrum by independent particles, in the DFT code with r²SCAN and spin–orbit coupling, on the structure that r²SCAN relaxed, without excitons, local fields or phonons. Each transition is smeared by 0.1 eV, which limits how well an onset is placed.", "The remaining notes are on the crystal's structure and ground state.", "r²SCAN binds trivalent Yb too weakly, by about 0.6 eV for each Yb atom beyond its usual error, and divalent YbCl₂ by 0.4, in our tests against measurement.", "r²SCAN puts ytterbium's filled 4f states too high, so the real gap may be much wider than r²SCAN's.", "The ground state's two gaps alone don't show whether spin–orbit coupling has inverted the bands.", "With spin–orbit coupling a gap in r²SCAN is usually too narrow, unless the bands are inverted, so it needn't be nearer the real one than the gap without."], "caution": "Some of these results are doubtful; see the notes after them.", "values": {"refractive_index_at_589_nm": null, "onset_of_direct_absorption_at_1_per_μm_eV": null}, "structure": {"cell": {"a": 6.34, "b": 6.862, "c": 7.984, "beta": 126.29}, "sites": [["Yb", "4e", 0.1821, 0.1558, 0.278], ["Be", "4e", 0.3107, 0.6617, 0.1977], ["F", "4e", 0.119, 0.662, 0.6139], ["F", "4e", 0.1825, -0.0034, 0.7485], ["F", "4e", 0.3385, 0.6029, 0.0245], ["F", "4e", 0.406, 0.2105, 0.1192]], "relaxed_in": "r²SCAN", "starting_structure": "a calculated one from the Materials Project"}, "ground_state": {"method": "r²SCAN", "program": "dft", "energy_above_hull_meV_per_atom": 0, "magnetic_order": "none"}, "notes_on_the_results": {"notes": ["Since the unshifted direct gap with the coupling is so narrow, none of the figures in these notes is given as a value.", "Every transition is moved up by 2.68 eV, which without the coupling would make the least direct gap 3.18 eV, as in HSE06. The coupling narrows r²SCAN's least direct gap by 0.46 eV, to 0.04 eV, which the shift makes 2.72 eV. The band gap is taken as 2.72 eV too, since the change in r²SCAN's would leave the one in HSE06 at 2.73 eV, above that direct gap.", "Averaged over polarisations, absorption reaches 1 per μm (10⁴ cm⁻¹) at 2.72 eV, which is at the band gap of 2.72 eV, and 10 per μm at 2.82 eV. At 589 nm (2.10 eV) there is none.", "All polarisations reach 1 per μm together, at 2.72 eV.", "Up to 10 eV, the mean ε₂ has peaks of 2.5 at 3.0 eV, 0.69 at 5.7 eV and 0.98 at 7.0 eV.", "With the ions held, the mean permittivity is 2.54 in the static limit, for a long-wave index of 1.59 and a birefringence of 0.010. At 589 nm the mean refractive index is 1.68 (1.68 at 21° from c, 1.68 along b and 1.69 at 15° from a), with a birefringence of 0.013. The mean index rises by 0.1711 from 656 to 486 nm, for an Abbe number of 4.0, which doesn't count, since the crystal absorbs at or near those wavelengths.", "Sunlight (AM1.5G) offers 3.8 mA/cm² above the band gap of 2.72 eV, of which a film 500 nm thick on a mirror, with no reflection at its front, absorbs 3.7. With only the radiative loss of a perfect absorber with that gap, the film's efficiency would be 8.3%.", "Without the coupling, by the same functional and shift, absorption would reach 1 per μm at 3.49 eV, which is 0.32 eV above its band gap of 3.17 eV; the spread between polarisations would be 1.45 eV; the index at 589 nm would be 1.53; the Abbe number would be 42.9; the film's efficiency would be 1.3%.", "The shift exceeds the unshifted direct gap with the coupling, so the strength of the absorption near the edge is uncertain. With the coupling the unshifted direct gap is under 0.15 eV. In this sum one k-point at so narrow a gap stands for its whole cell of the mesh, or is missed, so the absorption near the edge and the permittivity can be out several times over. r²SCAN misplaces the f levels of Yb, so the transitions from or to them are unreliable."], "on_the_method": {"known_error": "Our tests don't cover a spectrum that fails its checks."}}, "run_times": {"this_property": ["r²SCAN single point (24 atoms, 36 k-points): 18 s on 4 vCPUs (AMD EPYC).", "HSE06 single point with band energies (24 atoms, 60 k-points, bands at 7 k-points): 6.0 min on 16 vCPUs (AMD EPYC).", "r²SCAN+SOC single point with band energies (24 atoms, 60 k-points, with a search for the band edges over many further k-points): 11 min on 16 vCPUs (AMD EPYC).", "r²SCAN+SOC single point with independent-particle optics (24 atoms, 126 k-points, 1,008-point k-mesh for the optics, 170 empty bands): 50 min on 32 vCPUs (AMD EPYC).", "r²SCAN single point with independent-particle optics, 2 runs (24 atoms, 126 k-points, 85 empty bands): 4.1 min (1,008-point k-mesh for the optics) and 7.3 min on 16 vCPUs (AMD EPYC).", "Together these used 34 vCPU-hours."]}}